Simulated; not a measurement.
{"material": "Im-3m Nb(100) on Fm-3m NdS(100)", "family": "joints between two conductors", "design": {"substrate": "NdS", "film": "Nb", "fit": 1}, "method": "One abrupt interface between two stoichiometric slabs in vacuum, at 0 K, with the film strained to the substrate. Indices are on the axes of each space group's standard setting. Each crystal was relaxed beforehand in r²SCAN+rVV10 in VASP. The learned potential PET-MAD ranked its faces and endings, and with D3 chose the arrangement, and but for magnetic metals and some other magnets set the film's thinning and inner displacements and each slab's far face, which DFT holds as they are. r²SCAN+rVV10 in our DFT code (PAW, 480 eV, dipole correction) relaxed up to 6 Å on each side of the interface, and the same atoms of each slab alone, for up to three pairs of endings. The values are those of the pair with the highest work of separation less the cost of its two cuts, which is the potential's less what the bare slabs gain in DFT.", "check_against_measurements": {"summary": "The works were compared with published values for 30 pairs. The 6 pairs of solid elements, whose values rest on estimated surface energies, were 0.27 J/m² off (root mean square), but the 24 of a metal on a carbide, nitride or boride, mostly measured as liquid drops and then raised by 28% (the median by which the solid metals' calculated surface energies exceed their liquids' measured surface tensions), were 1.3 J/m² too high on average, and their differences hardly beat predicting none (1.15 against 1.26 J/m²). The work functions of 41 faces, nearly all of elements, were 0.31 eV off, and 0.11 eV too low on average. Works between other compounds, and the distance, are unchecked. About a fifth of the library was added after this comparison: most of its magnets, ordered alloys and semimetals, every crystal of over 24 atoms, and those with Pr, Nd or a noble gas.", "properties": {"work of separation": {"bar": "missed, with an error in a change of 1.18 J/m², against a bar of 0.45 and 1.44 for predicting no change", "least_change_taken_as_resolved": "1.45 J/m²"}, "contact potential": {"bar": "missed, with an error in a change of 0.41 eV, against a bar of 0.30 and 0.82 for predicting no change", "least_change_taken_as_resolved": "0.45 eV"}}}, "warnings": ["The 4f electrons of Nd are held in the core, as for a trivalent atom, by pslibrary's PAW files with an added f projector that was set by agreement with VASP.", "Nothing tests how far the two crystals would react in time, or whether this interface could be grown. Other faces, endings or oxygen contents can give very different values."], "substrate": {"formula": "NdS", "space_group": "Fm-3m", "lattice_lengths_A": [5.735, 5.735, 5.735], "face": "(100)", "cells_in_the_ending": 1, "outer_planes_before_relaxing": "NdS, NdS at 2.9 Å", "on_the_relaxed_bare_face": "each element's outermost atom lies at a depth of 0.0 Å for S and 0.3 Å for Nd", "bare_work_function_eV": 2.28}, "film": {"formula": "Nb", "space_group": "Im-3m", "lattice_lengths_A": [3.294, 3.294, 3.294], "face": "(100)", "cells_in_the_ending": 1, "outer_planes_before_relaxing": "Nb, Nb at 1.6 Å", "note": "The lattice lengths are the unstrained crystal's, and the bare levels the strained film's.", "bare_work_function_eV": 3.94}, "fit": "8 cells of Nb(100) on 5 of NdS(100), with [011] along [01-3], in 82.2 Å² and 106 atoms; the film is strained by −2.7% and −2.7% in the plane and +3.3% along its normal", "values": {"work_of_separation_J_per_m2": 1.93, "shortest_distance_across_A": 2.51, "contact_potential_eV": 1.67}, "standard_errors": {}, "definitions": {"work_of_separation_J_per_m2": "The energy to part the interface into two relaxed slabs, with the film still strained.", "shortest_distance_across_A": "The shortest distance between an atom of the substrate and one of the film.", "contact_potential_eV": "The film's work function less the substrate's, on the bare faces that join."}, "search": ["the learned potential PET-MAD, with D3's dispersion, relaxed 32 placings, and has a work of separation of 1.97 J/m² for this one", "NdS ends, before relaxing and in one cell of its face, in NdS, NdS at 2.9 Å", "the potential has no spin, and was given La in place of Nd"], "other_endings": [], "bonding": "shortest distance across 2.51 Å (Nb–S, the film's atom first); contacts within 1.17 times their covalent radii and 0.7 Å of both atoms' shortest: Nb–S 10.9 per nm² at 2.51–2.97 Å, Nb–Nd 10.9 per nm² at 2.94–3.22 Å", "structure": {"cell_A": [[4.056, 8.111, 0.0], [-8.111, 4.056, 0.0], [0.0, 0.0, 38.4]], "symbols": "Nd S Nd S Nd S Nd S Nd S Nd S Nd S Nd S Nd S Nd S Nd S Nd S Nd S Nd S Nd S Nd S Nd S Nd S Nd S Nd S Nd S Nd S Nd S Nd S Nd S Nb Nb Nb Nb Nb Nb Nb Nb Nb Nb Nb Nb Nb Nb Nb Nb Nb Nb Nb Nb Nb Nb Nb Nb Nb Nb Nb Nb Nb Nb Nb Nb Nb Nb Nb Nb Nb Nb Nb Nb Nb Nb Nb Nb Nb Nb Nb Nb Nb Nb Nb Nb Nb Nb Nb Nb", "substrate_atoms": 50, "positions_from_the_learned_potential_A": [[-4.06, 4.06, 7.25], [-2.03, 6.09, 6.99], [-2.03, 6.09, 10.06], [-4.06, 4.06, 10.08], [-4.06, 4.06, 13.02], [-2.03, 6.08, 13.02], [-2.02, 6.08, 16.02], [-4.05, 8.11, 15.95], [-4.09, 4.09, 18.91], [-2.03, 6.02, 19.04], [-4.06, 8.12, 7.25], [-2.03, 10.15, 6.99], [-2.03, 10.14, 10.06], [-4.06, 8.12, 10.08], [-4.06, 8.11, 13.02], [-2.03, 10.14, 13.02], [-2.03, 10.13, 16.01], [4.05, 8.11, 15.95], [-4.09, 8.06, 18.9], [-2.08, 10.14, 19.01], [-0.0, 0.01, 7.25], [-6.08, 6.09, 6.99], [-6.08, 6.09, 10.06], [-0.0, 0.01, 10.08], [0.0, 0.0, 13.02], [-6.08, 6.08, 13.02], [-6.08, 6.08, 15.93], [-0.0, 4.06, 15.95], [-8.06, 4.09, 18.9], [-6.08, 6.08, 18.78], [-0.0, 4.06, 7.25], [2.03, 6.09, 6.99], [2.03, 6.09, 10.06], [-0.0, 4.06, 10.08], [-0.0, 4.06, 13.02], [2.03, 6.08, 13.02], [2.03, 6.08, 16.01], [0.0, 8.11, 16.04], [0.05, 4.01, 18.9], [2.09, 6.07, 19.03], [-0.0, 8.12, 7.25], [-2.03, 2.04, 6.99], [-2.03, 2.03, 10.06], [-0.0, 8.12, 10.08], [-0.0, 8.11, 13.02], [-2.03, 2.03, 13.02], [-2.03, 2.03, 16.01], [-4.05, 4.05, 15.96], [0.0, 8.11, 19.06], [-2.01, 2.07, 19.0], [-4.05, 10.15, 31.41], [-7.09, 4.07, 29.85], [-1.01, 1.03, 28.16], [-7.09, 4.08, 26.46], [-0.98, 1.07, 24.76], [-7.18, 4.09, 22.93], [-1.35, 1.27, 21.41], [-6.08, 6.1, 31.41], [-5.07, 8.13, 29.85], [1.02, 5.09, 28.16], [-5.07, 8.13, 26.46], [1.04, 5.05, 24.77], [-5.01, 8.11, 22.94], [1.23, 5.41, 21.43], [-3.04, 7.11, 31.41], [-2.02, 9.14, 29.85], [-4.05, 10.16, 28.16], [-2.03, 9.14, 26.46], [-4.06, 10.16, 24.74], [-2.08, 9.11, 23.21], [-4.08, 10.14, 21.31], [0.0, 8.13, 31.41], [-3.04, 2.05, 29.85], [-5.07, 3.06, 28.16], [-3.04, 2.05, 26.46], [-5.1, 3.09, 24.76], [-3.08, 2.1, 23.2], [-5.32, 2.73, 21.41], [-5.07, 3.06, 31.41], [-4.05, 5.09, 29.85], [-6.08, 6.1, 28.16], [-4.05, 5.09, 26.46], [-6.08, 6.1, 24.67], [-4.08, 5.01, 22.93], [-6.09, 6.08, 21.35], [-2.03, 4.07, 31.41], [-1.01, 6.1, 29.85], [-3.04, 7.12, 28.16], [-1.01, 6.1, 26.46], [-3.08, 7.08, 24.77], [-0.98, 6.06, 23.21], [-2.72, 6.9, 21.43], [1.01, 5.09, 31.41], [2.03, 7.12, 29.85], [0.0, 8.13, 28.16], [2.03, 7.12, 26.46], [0.0, 8.13, 24.9], [2.07, 7.15, 23.2], [0.01, 8.13, 21.8], [-1.01, 1.03, 31.41], [0.0, 3.06, 29.85], [-2.03, 4.08, 28.16], [0.0, 3.06, 26.46], [-2.03, 4.07, 24.74], [0.01, 3.13, 22.93], [-2.03, 4.11, 21.31]], "relaxed_positions_A": [[-4.06, 4.06, 7.25], [-2.03, 6.09, 6.99], [-2.03, 6.09, 10.06], [-4.06, 4.06, 10.08], [-4.06, 4.06, 13.02], [-2.03, 6.08, 13.02], [-2.03, 6.07, 15.97], [-4.04, 8.11, 15.85], [-4.13, 4.11, 18.7], [-2.03, 6.0, 18.9], [-4.06, 8.12, 7.25], [-2.03, 10.15, 6.99], [-2.03, 10.14, 10.06], [-4.06, 8.12, 10.08], [-4.06, 8.11, 13.02], [-2.03, 10.14, 13.02], [-2.04, 10.14, 15.97], [4.05, 8.11, 15.85], [-4.1, 8.04, 18.69], [-2.11, 10.15, 18.9], [-0.0, 0.01, 7.25], [-6.08, 6.09, 6.99], [-6.08, 6.09, 10.06], [-0.0, 0.01, 10.08], [0.0, 0.0, 13.02], [-6.08, 6.08, 13.02], [-6.08, 6.08, 15.89], [0.0, 4.07, 15.85], [-8.06, 4.14, 18.7], [-6.08, 6.09, 18.67], [-0.0, 4.06, 7.25], [2.03, 6.09, 6.99], [2.03, 6.09, 10.06], [-0.0, 4.06, 10.08], [0.0, 4.06, 13.02], [2.03, 6.08, 13.02], [2.04, 6.09, 15.97], [0.0, 8.11, 15.9], [0.08, 4.01, 18.69], [2.11, 6.08, 18.9], [-0.0, 8.12, 7.25], [-2.03, 2.04, 6.99], [-2.03, 2.03, 10.06], [-0.0, 8.12, 10.08], [0.0, 8.11, 13.02], [-2.03, 2.03, 13.02], [-2.03, 2.04, 15.97], [-4.06, 4.05, 15.85], [0.0, 8.12, 18.76], [-2.02, 2.11, 18.9], [-4.06, 10.15, 31.3], [-7.1, 4.07, 29.75], [-1.02, 1.03, 28.06], [-7.1, 4.07, 26.35], [-0.97, 1.05, 24.67], [-7.17, 4.07, 22.81], [-1.41, 1.28, 21.27], [-6.09, 6.09, 31.3], [-5.07, 8.12, 29.75], [1.01, 5.08, 28.06], [-5.07, 8.12, 26.35], [1.03, 5.04, 24.67], [-5.0, 8.12, 22.81], [1.25, 5.49, 21.27], [-3.05, 7.11, 31.3], [-2.03, 9.14, 29.75], [-4.06, 10.15, 28.06], [-2.03, 9.14, 26.35], [-4.06, 10.15, 24.66], [-2.1, 9.11, 23.13], [-4.07, 10.14, 21.13], [-0.01, 8.12, 31.3], [-3.05, 2.04, 29.75], [-5.07, 3.06, 28.06], [-3.05, 2.04, 26.35], [-5.1, 3.1, 24.67], [-3.08, 2.11, 23.12], [-5.33, 2.65, 21.27], [-5.08, 3.05, 31.3], [-4.06, 5.08, 29.75], [-6.09, 6.1, 28.06], [-4.06, 5.08, 26.35], [-6.09, 6.1, 24.46], [-4.07, 5.01, 22.8], [-6.09, 6.09, 21.19], [-2.03, 4.07, 31.3], [-1.02, 6.1, 29.75], [-3.05, 7.11, 28.06], [-1.02, 6.1, 26.35], [-3.09, 7.09, 24.67], [-0.99, 6.03, 23.13], [-2.63, 6.87, 21.27], [1.01, 5.08, 31.3], [2.02, 7.11, 29.75], [-0.0, 8.12, 28.06], [2.02, 7.11, 26.35], [-0.0, 8.13, 24.8], [2.09, 7.14, 23.12], [-0.0, 8.13, 21.69], [-1.02, 1.02, 31.3], [-0.0, 3.05, 29.75], [-2.03, 4.07, 28.06], [-0.0, 3.06, 26.35], [-2.03, 4.07, 24.66], [0.0, 3.13, 22.81], [-2.03, 4.07, 21.13]], "largest_force_eV_per_A": 0.053}, "run_times": ["structure search with the learned potential PET-MAD and D3 (106 atoms): 93 s on 16 vCPUs (Intel Xeon).", "r²SCAN+rVV10 relaxation of a slab in our DFT code, 2 runs (50 to 106 atoms): 59 to 232 s each on 16 vCPUs (AMD EPYC).", "r²SCAN+rVV10 single point of a slab in our DFT code, 2 runs (50 to 106 atoms): 50 to 285 s each on 16 vCPUs (AMD EPYC, Intel Xeon).", "r²SCAN+rVV10 relaxation of a slab in our DFT code (56 atoms): 254 s on 16 vCPUs (AMD EPYC).", "r²SCAN+rVV10 single point of a slab in our DFT code (56 atoms): 205 s on 16 vCPUs (AMD EPYC)."]}